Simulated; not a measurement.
{"formula": "Sc2NiGeSi", "space_group": "C2/m", "property": "band gap", "method": {"name": "HSE06, without phonons or spin–orbit coupling", "program": "dft", "known_error": "In our tests HSE06 closed several narrow gaps, of up to 0.3 eV, and an optical one of 0.75 eV. A zero can also be false where the real crystal has a lower symmetry."}, "notes": ["The remaining notes are on the crystal's structure and ground state.", "r²SCAN can give a metal moments that are too large, or that the real one lacks, and can choose the wrong order."], "values": {"band_gap_eV": 0.0, "sizes_of_the_largest_moments_within_atomic_spheres_μB": {"Sc": 0.19}}, "structure": {"cell": {"a": 9.828, "b": 3.986, "c": 9.54, "beta": 118.27}, "sites": [["Sc", "4i", -0.0024, 0, 0.1701], ["Sc", "4i", 0.1841, 0, 0.6058], ["Ni", "4i", 0.2717, 0, 0.1304], ["Ge", "4i", 0.4805, 0, 0.6247], ["Si", "4i", 0.357, 0, 0.9332]], "relaxed_in": "r²SCAN", "starting_structure": "a calculated one from the Open Quantum Materials Database"}, "ground_state": {"method": "r²SCAN", "program": "dft", "energy_above_hull_meV_per_atom": 2, "band_gap_eV": 0.0, "magnetic_order": "ferromagnetic"}, "notes_on_the_results": {"notes": ["Neither spin has a gap at the Fermi level in HSE06."]}, "run_times": {"this_property": ["HSE06 single point with band energies (10 atoms, 120 k-points, bands at 12 k-points, spin-polarised): 74 s on 16 vCPUs (AMD EPYC)."]}}